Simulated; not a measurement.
{"formula": "BeTe", "space_group": "F-43m", "property": "point defect", "of": {"defect": "Mg on Be's site"}, "method": {"name": "r²SCAN supercell at one k-point, searched from several starting structures in PBEsol, corrected for its size, and set against HSE06's band edges", "program": "VASP 6.6.1, with our DFT code for the band edges and the permittivity, and pydefect 0.10.1 for the correction", "known_error": "This sort of defect wasn't checked systematically, but donors' levels deeper than 0.1 eV were 0.4 eV from measured ones on average, and anion vacancies' 0.6 eV; formation energies were 0.5 eV off for Schottky and Frenkel pairs, nearly all in halides, and a like calculation of neutral oxygen vacancies was 0.8 eV off."}, "notes": ["An electron that might trap itself beside it wasn't sought. Only the nearest neighbours are listed, so longer bonds may be left out. HSE06 often makes so wide a gap too narrow, by a few tenths of an eV or, in the widest, by over 2 eV, so levels may lie further from one edge or both than is given, and one just inside the true gap may be missed. The edges' error also passes into the formation energies of charged states, and of those with a shallow or localised carrier.", "The remaining notes are on the crystal's structure and ground state.", "The gap in r²SCAN is typically 20 to 30% too narrow, by our tests.", "With spin–orbit coupling a gap in r²SCAN is usually too narrow, so it needn't be nearer the real one than the gap without."], "structure": {"cell": {"a": 5.658}, "sites": [["Be", "4a", 0, 0, 0], ["Te", "4c", 0.25, 0.25, 0.25]], "relaxed_in": "r²SCAN", "starting_structure": "a calculated one from the Materials Project"}, "values": {"host_band_gap_eV": 2.7, "stable_charges": [0], "transition_levels": [], "formation_energy_with_fermi_level_at_valence_band_top_eV": {"0": 0.73}, "formation_energy_with_fermi_level_in_mid_gap_eV": 0.73, "growth_for_these_energies": {"favours_the_defect": "most", "chemical_potentials_from_elements_at_0_K_eV": {"Mg": -1.19, "Be": 0.0}, "in_equilibrium_with": ["solid MgTe from the Materials Project"]}}, "ground_state": {"method": "r²SCAN", "program": "our DFT code", "energy_above_hull_meV_per_atom": 0, "magnetic_order": "none"}, "notes_on_the_results": {"notes": ["Charges from +2 to −2 were calculated, in a supercell of 54 atoms whose images lie 12.0 Å apart. There, at one mean-value k-point, away from Γ, VASP relaxed 13 defect structures with PBEsol, and then, with r²SCAN, the best at each charge that the defect held. A relaxation stops, often at its first step in the second functional, once it is predicted to gain under 4 meV more in the first or 8 meV in the second, and that gain is counted. One that runs out of steps may have up to 50 meV left. The size correction (after Kumagai and Oba) uses a static permittivity of 8.2.", "Aligned by the mean electrostatic potential, HSE06's valence-band top lies 0.29 eV below r²SCAN's, and its conduction-band bottom 0.04 eV above r²SCAN's, whose gap is 2.37 eV with the supercell's settings. These values leave out spin–orbit coupling, which narrows the ground state's gap by 0.29 eV. Unless it is said below, a deep level stays put while those edges move, so its depth changes by that edge's shift.", "The defect is neutral at every Fermi level, with no level in the gap.", "At a charge of 0, it has 4 Te at 2.64 Å, where Be had 4 Te at 2.45 Å."]}, "run_times": {"this_property": ["Our DFT code, r²SCAN single point (2 atoms, 6×6×6 k-mesh): 3 s on 4 vCPUs (Intel Xeon).", "Our DFT code, HSE06 single point (2 atoms, 6×6×6 k-mesh): 4 s on 16 vCPUs (Intel Xeon).", "Our DFT code, r²SCAN single point with band energies (2 atoms, 7×7×7 k-mesh, bands at 4 k-points): 6 s on 4 vCPUs (Intel Xeon).", "Our DFT code, r²SCAN DFPT Γ-point phonons, permittivity and Born charges with their ground state (2 atoms, 6×6×6 k-mesh, 6×6×6 k-mesh for the density and further k-points of its own for the field's response): 9 s on 4 vCPUs (Intel Xeon).", "pydefect, finite-size charge corrections, 12 runs: 2 s each on 4 vCPUs (AMD EPYC), summing to 24 s.", "Its runs, timed or not, include those on the perfect crystal, and any on an element, but not those behind its hull of competing phases."]}}